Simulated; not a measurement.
{"formula": "La2MgRh2", "space_group": "Immm", "property": "relaxed structure and formation energy", "method": {"name": "r²SCAN", "program": "dft", "known_error": "On alloys and other crystals with few anions or none in our tests, it missed measured formation enthalpies by 0.05 eV per atom and volumes by 1.5% on average. Its competing phases and elements may have used any of our builds. Put on one zero, their energies agreed within 0.13 meV per atom in nine of ten, but about one magnetic run in fifty ended in another state."}, "notes": ["A learned potential took the relaxation's first steps, and DFT finished it. No distortion of lower symmetry was looked for, except any that an order of spins or orbitals brings, so the crystal may be unstable against one.", "The hull is built from a list of measured and predicted phases of these elements, in the same method. Most of those were relaxed by a learned potential and then loosely by DFT, which in a few left the potential's cell as it was.", "In our tests the cohesive energies of 22 transition metals missed by 0.4 eV per atom on average, and a compound carries its elements' errors in proportion.", "The states at the Fermi level are averaged over about 0.1 eV.", "The formation energy is relative to double hcp La, hcp Mg and fcc Rh.", "Our list of phases has no other structure of this formula, so none was compared."], "structure": {"cell": {"a": 4.379, "b": 6.111, "c": 8.641}, "sites": [["La", "4i", 0, 0, 0.3017], ["Mg", "2b", 0, 0.5, 0.5], ["Rh", "4g", 0, 0.2596, 0]], "relaxed_in": "r²SCAN", "before_relaxation": {"source": "a calculated one from the Alexandria database", "space_group": "Immm", "cell": {"a": 4.386, "b": 6.13, "c": 8.671}, "sites": [["La", "4i", 0, 0, 0.3008], ["Mg", "2b", 0, 0.5, 0.5], ["Rh", "4g", 0, 0.262, 0]]}}, "values": {"formation_energy_eV_per_atom": -0.64, "energy_above_hull_meV_per_atom": 57, "cohesive_energy_eV_per_atom": 4.73, "band_gap_eV": 0.0, "states_at_fermi_level_per_eV_per_atom": 0.73, "unenhanced_sommerfeld_coefficient_mJ_per_K2_per_mol_of_atoms": 1.72, "density_g_per_cm3": 7.3, "volume_Å3_per_atom": 23.12, "magnetic_order": "none", "dimensions_of_bonding": 3, "is_polar": false, "nearest_neighbours_Å": {"Mg–Rh": 2.7, "La–Rh": 3.05}, "neighbours": {"La": "6 Rh (2 at 3.05 and 4 at 3.14 Å), 4 Mg (2 at 3.40 and 2 at 3.50 Å) and 5 La (1 at 3.43 and 4 at 3.86 Å)", "Mg": "4 Rh at 2.70 Å and 8 La (4 at 3.40 and 4 at 3.50 Å) [icosahedron]", "Rh": "2 Mg at 2.70 Å, 2 Rh at 2.94 and 3.17 Å and 6 La (2 at 3.05 and 4 at 3.14 Å)"}, "lowest_mixture_of_other_formulas": [{"formula": "LaMgRh", "space_group": "Pnma", "share_of_atoms": 0.6, "formation_energy_eV_per_atom": -0.62, "structure_is_from": "the Materials Project"}, {"formula": "LaRh", "space_group": "P6_3/mmc", "share_of_atoms": 0.4, "formation_energy_eV_per_atom": -0.812, "structure_is_from": "Alexandria"}], "energy_above_that_mixture_meV_per_atom": 57}, "notes_on_the_results": {"notes": ["No lower state came from starting with parallel or opposed spins. The first, coarse run had moments, which died in the relaxation."]}, "run_times": {"relaxation_and_ground_state": ["The learned potential PET-MAD, first guess at the structure, which DFT may not use (5 atoms): 16 s on 4 vCPUs (AMD EPYC).", "r²SCAN single point, 9 runs: from 7 s (5 atoms, 256 k-points, light settings) to 28 s (10 atoms, 128 k-points, spin-polarised, light settings) on 4 vCPUs (AMD EPYC), summing to 2.4 min.", "r²SCAN single point, 2 runs (10 atoms, 128 k-points, spin-polarised, light settings): 10 to 11 s each on 16 vCPUs (AMD EPYC).", "r²SCAN relaxation, 2 runs (5 atoms, 360 k-points, spin-polarised, 6 steps): 13 to 15 s each on 16 vCPUs (AMD EPYC).", "r²SCAN single point with band energies (5 atoms, 576 k-points, bands at 322 k-points): 9 s on 16 vCPUs (AMD EPYC).", "Together these used 26 vCPU-minutes."]}}